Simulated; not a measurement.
{"formula": "BaTiO3", "space_group": "Pm-3m", "property": "cell", "units": {"volume": "Å³ per atom", "a": "Å"}, "notes": ["A calculated cell leaves out zero-point and thermal expansion, unless its method names them.", "The starting structure is a calculated one from the Materials Project, with 5 atoms in the primitive cell.", "A method without structure_from relaxed the crystal itself. Its time sums all of its runs on this crystal, with any search of magnetic orders. A method with structure_from starts from that ground state, whose runs its time leaves out, and so does one with relaxed_again_from, which then relaxes the crystal by its own method. Runs on elements and free atoms, which many crystals share, are mostly left out too. Machines differ, so like runs' times can differ severalfold. K-points are counted before symmetry."], "calculated": {"learned potentials": [{"method": "MACE-MPA-0 (a learned potential that was trained on PBE), at its own relaxed structure and not DFT's", "program": "UPET 0.3.1; MACE 0.3.16; ASE 3.30", "calculation": "a look by learned potentials", "values": {"volume": 13.1}, "vCPU_hours": 1.8, "longest_run": "The learned potentials MACE-MPA-0, PET-MAD, PET-OMat and PET-OMATPES, relaxation in each (126 atoms): 4.2 min on 4 vCPUs (AMD EPYC)", "time_is_shared_with": ["PET-MAD", "PET-OMATPES", "PET-OMat"]}, {"method": "PET-MAD (a learned potential that was trained on r²SCAN), at its own relaxed structure and not DFT's", "program": "UPET 0.3.1; MACE 0.3.16; ASE 3.30", "calculation": "a look by learned potentials", "values": {"volume": 12.74}, "vCPU_hours": 1.8, "longest_run": "The learned potentials MACE-MPA-0, PET-MAD, PET-OMat and PET-OMATPES, relaxation in each (126 atoms): 4.2 min on 4 vCPUs (AMD EPYC)", "time_is_shared_with": ["PET-OMATPES", "PET-OMat", "MACE-MPA-0"]}, {"method": "PET-OMat (a learned potential that was trained on PBE), at its own relaxed structure and not DFT's", "program": "UPET 0.3.1; MACE 0.3.16; ASE 3.30", "calculation": "a look by learned potentials", "values": {"volume": 13.12}, "vCPU_hours": 1.8, "longest_run": "The learned potentials MACE-MPA-0, PET-MAD, PET-OMat and PET-OMATPES, relaxation in each (126 atoms): 4.2 min on 4 vCPUs (AMD EPYC)", "time_is_shared_with": ["PET-MAD", "PET-OMATPES", "MACE-MPA-0"]}, {"method": "PET-OMATPES (a learned potential that was trained on r²SCAN), at its own relaxed structure and not DFT's", "program": "UPET 0.3.1; MACE 0.3.16; ASE 3.30", "calculation": "a look by learned potentials", "values": {"volume": 12.76}, "vCPU_hours": 1.8, "longest_run": "The learned potentials MACE-MPA-0, PET-MAD, PET-OMat and PET-OMATPES, relaxation in each (126 atoms): 4.2 min on 4 vCPUs (AMD EPYC)", "time_is_shared_with": ["PET-MAD", "PET-OMat", "MACE-MPA-0"]}], "the local density approximation": [{"method": "LDA", "program": "our DFT code", "values": {"volume": 12.18, "a": 3.935}, "vCPU_hours": 0.018, "longest_run": "Our DFT code, LDA relaxation (5 atoms, 128 k-points, 3 steps): 2 s on 4 vCPUs (AMD EPYC)"}], "GGAs": [{"method": "AM05", "program": "VASP 6.6.1", "values": {"volume": 12.57, "a": 3.976}}, {"method": "BLYP", "program": "our DFT code", "values": {"volume": 13.43, "a": 4.064}, "vCPU_hours": 0.022, "longest_run": "Our DFT code, BLYP single point (5 atoms, 128 k-points, spin-polarised): 4 s on 4 vCPUs (AMD EPYC)"}, {"method": "PBE", "program": "VASP 6.6.1", "values": {"volume": 12.97, "a": 4.018}}, {"method": "PBE", "program": "our DFT code", "values": {"volume": 12.99, "a": 4.019}, "vCPU_hours": 0.021, "longest_run": "Our DFT code, PBE relaxation (5 atoms, 128 k-points, 4 steps): 4 s on 4 vCPUs (AMD EPYC)"}, {"method": "PBEsol", "program": "our DFT code", "values": {"volume": 12.51, "a": 3.97}, "vCPU_hours": 0.026, "longest_run": "Our DFT code, PBEsol relaxation (5 atoms, 128 k-points, 4 steps): 7 s on 4 vCPUs (AMD EPYC)"}, {"method": "PBEsol", "program": "VASP 6.6.1", "values": {"volume": 12.52, "a": 3.971}}, {"method": "revPBE", "program": "our DFT code", "values": {"volume": 13.24, "a": 4.045}, "vCPU_hours": 0.028, "longest_run": "Our DFT code, revPBE single point (5 atoms, 128 k-points, spin-polarised): 5 s on 4 vCPUs (AMD EPYC)"}, {"method": "RPBE", "program": "our DFT code", "values": {"volume": 13.34, "a": 4.055}, "vCPU_hours": 0.019, "longest_run": "Our DFT code, RPBE relaxation (5 atoms, 128 k-points, 4 steps): 3 s on 4 vCPUs (AMD EPYC)"}], "GGAs with dispersion forces": [{"method": "BEEF-vdW", "program": "VASP 6.6.1", "values": {"volume": 13.13, "a": 4.034}}, {"method": "optB86b-vdW", "program": "VASP 6.6.1", "values": {"volume": 12.73, "a": 3.993}}, {"method": "optB88-vdW", "program": "VASP 6.6.1", "values": {"volume": 12.86, "a": 4.006}}, {"method": "PBE+D3", "program": "our DFT code", "values": {"volume": 12.73, "a": 3.992}, "vCPU_hours": 0.029, "longest_run": "Our DFT code, PBE+D3 relaxation (5 atoms, 128 k-points, 3 steps): 6 s on 4 vCPUs (AMD EPYC)"}, {"method": "rev-vdW-DF2", "program": "VASP 6.6.1", "values": {"volume": 12.76, "a": 3.996}}, {"method": "revPBE+D3", "program": "our DFT code", "values": {"volume": 12.74, "a": 3.994}, "vCPU_hours": 0.028, "longest_run": "Our DFT code, revPBE+D3 relaxation (5 atoms, 128 k-points, 3 steps): 6 s on 4 vCPUs (AMD EPYC)"}, {"method": "rVV10", "program": "VASP 6.6.1", "values": {"volume": 13.13, "a": 4.034}}, {"method": "vdW-DF-cx", "program": "VASP 6.6.1", "values": {"volume": 12.59, "a": 3.978}}, {"method": "vdW-DF2", "program": "VASP 6.6.1", "values": {"volume": 13.66, "a": 4.088}}, {"method": "vdW-DF3-opt2", "program": "VASP 6.6.1", "values": {"volume": 12.7, "a": 3.99}}], "meta-GGAs": [{"method": "LAK", "program": "VASP 6.6.1", "values": {"volume": 13.08, "a": 4.029}}, {"method": "MS2", "program": "VASP 6.6.1", "values": {"volume": 12.68, "a": 3.988}}, {"method": "revTPSS", "program": "VASP 6.6.1", "values": {"volume": 12.76, "a": 3.996}}, {"method": "r²SCAN", "program": "our DFT code", "values": {"volume": 12.74, "a": 3.994}, "vCPU_hours": 0.022, "longest_run": "Our DFT code, r²SCAN single point (5 atoms, 686 k-points): 3 s on 4 vCPUs (AMD EPYC)"}, {"method": "r²SCAN", "program": "VASP 6.6.1", "values": {"volume": 12.74, "a": 3.994}}, {"method": "r²SCAN", "program": "ABINIT 10.8.3", "values": {"volume": 12.86, "a": 4.006}}, {"method": "r²SCAN+D3", "program": "our DFT code", "values": {"volume": 12.63, "a": 3.982}, "vCPU_hours": 0.024, "longest_run": "Our DFT code, r²SCAN+D3 single point (5 atoms, 128 k-points, spin-polarised): 3 s on 4 vCPUs (AMD EPYC)"}, {"method": "r²SCAN+D4", "program": "our DFT code", "values": {"volume": 12.67, "a": 3.986}, "vCPU_hours": 0.026, "longest_run": "Our DFT code, r²SCAN+D4 single point (5 atoms, 128 k-points, spin-polarised): 4 s on 4 vCPUs (AMD EPYC)"}, {"method": "r²SCAN+rVV10", "program": "our DFT code", "values": {"volume": 12.63, "a": 3.983}, "vCPU_hours": 0.034, "longest_run": "Our DFT code, r²SCAN+rVV10 single point (5 atoms, 128 k-points, spin-polarised): 9 s on 4 vCPUs (AMD EPYC)"}, {"method": "SCAN", "program": "VASP 6.6.1", "values": {"volume": 12.7, "a": 3.989}}], "hybrid functionals": [{"method": "B3LYP", "program": "our DFT code", "values": {"volume": 12.98, "a": 4.018}, "vCPU_hours": 0.15, "longest_run": "Our DFT code, B3LYP relaxation (5 atoms, 5×5×5 k-mesh, 4 steps): 18 s on 16 vCPUs (AMD EPYC)"}, {"method": "HSE06", "program": "our DFT code", "values": {"volume": 12.58, "a": 3.977}, "vCPU_hours": 0.15, "longest_run": "Our DFT code, HSE06 relaxation (5 atoms, 5×5×5 k-mesh, 4 steps): 23 s on 16 vCPUs (AMD EPYC)"}, {"method": "HSE06", "program": "VASP 6.6.1", "values": {"volume": 12.57, "a": 3.976}}, {"method": "HSE06+D3", "program": "our DFT code", "values": {"volume": 12.25, "a": 3.942}, "vCPU_hours": 0.16, "longest_run": "Our DFT code, HSE06+D3 relaxation (5 atoms, 5×5×5 k-mesh, 4 steps): 20 s on 16 vCPUs (AMD EPYC)"}, {"method": "HSEsol", "program": "our DFT code", "values": {"volume": 12.29, "a": 3.946}, "vCPU_hours": 0.13, "longest_run": "Our DFT code, HSEsol relaxation (5 atoms, 5×5×5 k-mesh, 4 steps): 16 s on 16 vCPUs (AMD EPYC)"}, {"method": "PBE0", "program": "our DFT code", "values": {"volume": 12.58, "a": 3.977}, "vCPU_hours": 0.12, "longest_run": "Our DFT code, PBE0 relaxation (5 atoms, 5×5×5 k-mesh, 4 steps): 17 s on 16 vCPUs (AMD EPYC)"}, {"method": "r²SCAN0", "program": "our DFT code", "values": {"volume": 12.48, "a": 3.967}, "vCPU_hours": 0.16, "longest_run": "Our DFT code, r²SCAN0 relaxation (5 atoms, 5×5×5 k-mesh, 4 steps): 19 s on 16 vCPUs (AMD EPYC)"}, {"method": "r²SCANh", "program": "our DFT code", "values": {"volume": 12.63, "a": 3.982}, "vCPU_hours": 0.34, "longest_run": "Our DFT code, r²SCANh relaxation (5 atoms, 5×5×5 k-mesh, 4 steps): 60 s on 16 vCPUs (AMD EPYC)"}]}, "without_a_value": [{"methods": ["r²SCAN-L in VASP"], "why": "Our set-up doesn't run it."}, {"methods": ["OFR2 in VASP"], "why": "Our set-up doesn't run it."}, {"methods": ["AFQMC on the volume, on r²SCAN in our DFT code"], "why": "It ran, and gave no value of this that we count. Its report says: Volume by AFQMC: no value, since the walk, which has no constraint, lost its mean phase in this supercell, so that its energy may be off by more than its error."}]}